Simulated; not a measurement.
{"title": "Cl* → Cl(g), at a surface In atom at the trench's edge on InAs(001)-β2(2×4)", "sort": "desorption of a radical", "process": "epitaxy on InAs from the vapour, or its doping, pretreatment or contamination", "equation": "Cl* → Cl(g)", "surface": "InAs(001)-β2(2×4): two As dimers on top and one in a trench. It is clean but for the reacting site. The site is a threefold atom at the trench's edge and the dimer atom that it bears (In and As), of which the first bears Cl and the second nothing. The step takes place at the first of those two atoms. In the equation, * marks a group on the surface.", "series": [{"series": "desorption of a radical, as the crystal changes (reaction: Cl* → Cl(g); face: (001)-β2(2×4); cover of the other sites: none; site: a threefold atom at the trench's edge and the dimer atom that it bears; other atom's group: nothing)", "what_changes": "the crystal", "here": "InAs, at a surface In atom at the trench's edge"}, {"series": "desorption of a radical, as the reaction changes (crystal: InAs; face: (001)-β2(2×4); cover of the other sites: none; other atom's group: nothing; at a surface In atom at the trench's edge)", "what_changes": "the reaction", "here": "Cl* → Cl(g)"}, {"series": "desorption of a radical, as the site changes (reaction: Cl* → Cl(g); crystal: InAs; face: (001)-β2(2×4); cover of the other sites: none; other atom's group: nothing)", "what_changes": "the site", "here": "at a surface In atom at the trench's edge"}], "method": {"slab": "The slab has 7 atomic layers, and was built at the bulk's r²SCAN+rVV10 lattice constants. Its lowest two layers are held, as is the underside's ending of H on three dangling bonds in four. The top's reconstruction and cover were chosen, and weren't tested against others. For this record DFT relaxed all but the 56 held atoms of the slab's 125 (In₄₄As₅₆H₂₄Cl), in a periodic cell of 17.20 by 17.20 Å at 90° (2.96 nm²) that is 22.5 Å high.", "dft": "Plane-wave PAW DFT in our DFT code, with a cutoff of 510 eV (around which the plane waves fade out), the single k-point (0.25, 0.25), Gaussian smearing of 0.02 eV and a dipole correction. Each gas is one molecule in a box, at the same cutoff. Structures were converged on r²SCAN+rVV10's own forces, to 0.03 eV/Å unless a doubt says otherwise, by our optimiser, in which a learned potential only chooses the next point. Each energy is then a single point with a search for lower electronic states, magnetic ones included. The values in HSE06-D3(BJ), rev-vdW-DF2 and RPBE are such single points on r²SCAN+rVV10's structures, and not those methods' own minima or saddles. RPBE has no dispersion term, so can put a state that dispersion binds, as it does a large adsorbed molecule, far too high.", "search": "Where a state's sites or forms were searched, that was done with the potential PET-MAD (PET-MAD-S 1.6, learned from r²SCAN without spin), with D3(BJ) added. DFT relaxed the lowest few, and its lowest is given, passing over any that were seen to have split or swapped atoms. A lower form may exist.", "warnings": "The optimiser's points go through the program's interface for dynamics, which can warn of a trajectory's energy whenever the search jumps to an unrelated structure. A real change of electronic state at a given structure shows against its single point, and is then listed as a doubt."}, "known_errors": ["Too few measurements were found to check this sort of step. Against the measured barrier to methyl's desorption from GaAs(001), whose face and coverage needn't be ours, r²SCAN+rVV10 was 0.37 eV too low (19% of its size). On the same structures the error was 0.26 eV (13%) in HSE06-D3(BJ), 0.36 eV (18%) in rev-vdW-DF2, 0.74 eV (38%) in RPBE.", "On our structures, mostly of non-metals, VASP's single points repeated 133 of r²SCAN+rVV10's barriers to 0.008 eV on average (1% of their mean size), and 159 reaction energies to 0.012 eV (1%). A finer k-mesh moved such values by under 0.01 eV on average (under 1%), and by 0.17 eV at most.", "Energies are electronic ones, extrapolated to no smearing, with no zero-point, thermal or entropy terms and no spin–orbit coupling. They hold for this slab and coverage, and the slab's size wasn't varied for this case."], "values": [{"quantity": "desorption energy", "definition": "The energy that it takes to break the In–Cl bond and carry the radical to the gas, with the surface relaxed before and after. No path between the two was calculated.", "eV": {"r²SCAN+rVV10": 2.81, "HSE06-D3(BJ)": 2.76, "rev-vdW-DF2": 2.67, "RPBE": 2.35}, "agreement": "The slab's 3 methods with dispersion agree on the sign, and span 0.14 eV, or 5% of r²SCAN+rVV10's value. RPBE, without dispersion, has the same sign as r²SCAN+rVV10."}], "states": {"about": "All of these are r²SCAN+rVV10's, unless a key names another method. An atom's number is its place in the cell, and a bonded neighbour is any atom within about 1.3 times the sum of the covalent radii, which at a saddle can be a mere contact. Bader's charges are left out where their basins were doubtful, and on a slab with covalent bonds between like atoms, where their signs can mislead. Löwdin's are on another scale, and are too positive by the electrons that their orbitals miss, as their mean shows. Atoms' moments are Hirshfeld's. A slab's gap and edges are those of the whole thin slab at its k-points, surface states and underside included, so they aren't the material's own. Those points omit Γ, so they can overstate even the slab's gap, and serve only to compare states. The dipole is the whole cell's, and is positive where its positive end is on top.", "each": [{"state": "the surface before", "formula": "In₄₄As₅₆H₂₄Cl", "forms_relaxed_by_dft": 2, "bonded_neighbours_Å": {"In14": "Cl125 2.38, As31 2.63, As27 2.67, As4 2.68", "Cl125": "In14 2.38"}, "loewdin_charges_e": {"In14": 0.45, "Cl125": -0.37, "mean of all atoms": 0.03}, "moments_muB": {"cell": 1.0, "As4": 0.54}, "gap_eV": {"r²SCAN+rVV10": 0.34, "HSE06-D3(BJ)": 0.7}, "band_edges_from_the_vacuum_eV": {"r²SCAN+rVV10": {"highest_filled": -5.34, "lowest_empty": -4.99}, "HSE06-D3(BJ)": {"highest_filled": -5.51, "lowest_empty": -4.81}}, "dipole_e_Å": -0.76, "positions_Å": "As4 8.66 7.45 15.83; In14 10.82 6.61 14.48; As27 10.87 4.27 13.20; As31 10.94 8.60 12.76; Cl125 12.90 6.71 15.64"}, {"state": "the surface after", "formula": "In₄₄As₅₆H₂₄", "forms_relaxed_by_dft": 2, "bonded_neighbours_Å": {"In14": "As4 2.59, As31 2.61, As27 2.65"}, "loewdin_charges_e": {"In14": 0.36, "mean of all atoms": 0.03}, "gap_eV": {"r²SCAN+rVV10": 1.1, "HSE06-D3(BJ)": 1.47}, "band_edges_from_the_vacuum_eV": {"r²SCAN+rVV10": {"highest_filled": -5.26, "lowest_empty": -4.15}, "HSE06-D3(BJ)": {"highest_filled": -5.45, "lowest_empty": -3.98}}, "dipole_e_Å": -0.65, "positions_Å": "As4 8.64 7.35 16.25; In14 10.19 6.61 14.31; As27 10.88 4.29 13.22; As31 10.94 8.60 12.80"}, {"state": "Cl in the gas", "formula": "Cl", "bonded_neighbours_Å": {"Cl1": "none"}, "loewdin_charges_e": {"Cl1": 0.01, "mean of all atoms": 0.01}, "moments_muB": {"molecule": 1.0, "Cl1": 1.0}}]}, "run_times": ["relaxations with the learned potential PET-MAD and D3(BJ), 2 runs (124 to 125 atoms): 26 to 31 s each on 8 vCPUs (AMD EPYC, Intel Xeon).", "a run of our DFT code that needed more memory, 2 runs (125 atoms): 785 to 2,121 s each on 16 vCPUs (AMD EPYC, Intel Xeon).", "r²SCAN+rVV10 relaxation in our DFT code, with the learned potential PET-MAD choosing the steps, 2 runs (125 atoms): 483 to 1,187 s each on 32 vCPUs (AMD EPYC).", "r²SCAN+rVV10 single point in our DFT code, with a search for lower electronic states, 4 runs (124 to 125 atoms): 372 to 699 s each on 16 vCPUs (AMD EPYC, Intel Xeon, Intel Xeon 6975P-C).", "rev-vdW-DF2 single point in our DFT code, with a search for lower electronic states, 2 runs (124 to 125 atoms): 288 to 475 s each on 16 vCPUs (AMD EPYC, Intel Xeon).", "RPBE single point in our DFT code, with a search for lower electronic states, 2 runs (124 to 125 atoms): 147 to 226 s each on 16 vCPUs (AMD EPYC).", "HSE06-D3(BJ) single point in our DFT code, with a search for lower electronic states, 2 runs (124 to 125 atoms): 38 to 44 s each on one H100.", "r²SCAN+rVV10 relaxation in our DFT code, with the learned potential PET-MAD choosing the steps, 2 runs (124 atoms): 207 to 319 s each on 16 vCPUs (Intel Xeon).", "r²SCAN+rVV10 relaxation of a molecule in our DFT code, with the learned potential PET-MAD choosing the steps (1 atoms): 79 s on 8 vCPUs (AMD EPYC).", "r²SCAN+rVV10 single point of a molecule in our DFT code, with a search for lower electronic states (1 atoms): 112 s on 8 vCPUs (AMD EPYC).", "rev-vdW-DF2 single point of a molecule in our DFT code, with a search for lower electronic states (1 atoms): 89 s on 8 vCPUs (AMD EPYC).", "RPBE single point of a molecule in our DFT code, with a search for lower electronic states (1 atoms): 29 s on 8 vCPUs (AMD EPYC).", "HSE06-D3(BJ) single point of a molecule in our DFT code, with a search for lower electronic states (1 atoms): 28 s on 8 vCPUs (AMD EPYC).", "ωB97M-V single point of a molecule in our DFT code, with a search for lower electronic states (1 atoms): 81 s on 8 vCPUs (AMD EPYC)."]}